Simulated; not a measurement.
{"material": "amorphous Ge₃₉Se₅₄Te₇", "family": "selector and phase-change alloys", "design": {"base": "Se", "second": "Te", "second_percent": 7, "third": "Ge", "third_percent": 39, "fourth": null, "fourth_percent": 0}, "nominal_atomic_percent": {"Ge": 39.0, "Se": 54.0, "Te": 7.0}, "method": "A learned potential (a NEP) cooled 6 melts of about 100 atoms (starting temperature 1200 K) at 0.7 K/ps, under 0.3 GPa, and another, PET-MAD, annealed them. r²SCAN+rVV10 then relaxed each glass's atoms and volume at 0 K. The melts were cooled under a load, which was chosen to bring six trial glasses near their measured densities. So fast a quench leaves more disorder than a real glass has, and the composition may really crystallise or unmix. VASP then calculated the cells in r²SCAN+rVV10 at one k-point, without spin. A learned potential proposes how the ions follow a strain or a field, and directions in which it slides are pinned. That can leave one cell's modulus a fifth too high. The moduli are Voigt's averages, an upper bound. Neighbours are counted within 0.4 Å of the sum of their covalent radii but not across four-membered rings, and their means are over the atoms. The mean bond length averages each kind of bond's median. The formation energy is from the elements' crystals and molecules, with no correction. The electrons' responses are plain r²SCAN's. The spectrum is of independent electrons on a finer mesh, with the empty bands raised by HSE06's shift. Tauc's line is fitted where α is 100,000 to 400,000 per cm. The index is at 1550 nm, from that spectrum alone. The index leaves out the defects' absorption, below the Tauc gap or under 0.25 eV in r²SCAN. A nearly gapless cell's index can be a fifth from the others'.", "check_against_measurements": {"summary": "Against measurements on chalcogenide films and glasses, this method's mean error, and its root-mean-square error in a change, were: density 3% low and 4% (32 cases, and 1 with no value); Young's modulus 14% low and 20% (32 cases); index 7% high and 11% (18 cases); dielectric constant κ 4% high and 24% (8 cases, and 2 with no value); Tauc gap 22% low and 29% (27 cases). Over amorphous materials of all sorts, they were 1% high and 2% for 50 bond lengths, and 1% high and 13% for 53 coordination numbers. Between like materials the Tauc gap did no better than predicting no change. There were too few cases to judge dielectric constant κ. No formation energy or thermal conductivity was compared.", "properties": {"density": {"bar": "met", "least_change_taken_as_resolved": "10%"}, "Young's modulus": {"bar": "missed, with an error in a change of 20%, against a bar of 13% and 44% for predicting no change", "least_change_taken_as_resolved": "22%"}, "refractive index": {"bar": "missed, with an error in a change of 11%, against a bar of 3.5% and 22% for predicting no change", "least_change_taken_as_resolved": "13%"}, "mean bond length": {"bar": "missed, with an error in a change of 2.7% among films, against a bar of 2% and 22% for predicting no change", "least_change_taken_as_resolved": "4%"}, "mean coordination number": {"bar": "missed, with an error in a change of 13% (15% among films), against a bar of 10% and 69% for predicting no change", "least_change_taken_as_resolved": "17%"}}, "failed": {"Tauc gap, between like materials": "an error in a change of 29%, against a bar of 9% and 24% for predicting no change"}}, "remarks": ["Tauc's line is fitted to the cells' mean r²SCAN spectrum of independent electrons, raised by that much, where α is 100,000 to 400,000 cm⁻¹."], "density_g_per_cm3": {"mean": 4.487, "standard_error": 0.032, "cells": 6}, "youngs_modulus_gpa": {"mean": 21.141, "standard_error": 0.879, "cells": 6}, "refractive_index": {"mean": 2.831, "standard_error": 0.012, "cells": 4}, "static_dielectric_constant": {"mean": 12.022, "standard_error": 0.333, "cells": 4}, "tauc_gap_ev": {"mean": 1.174, "standard_error": 0.075, "cells": 4}, "mean_coordination": {"mean": 2.77, "standard_error": 0.009, "cells": 6}, "mean_bond_length_angstrom": {"mean": 2.431, "standard_error": 0.002, "cells": 6}, "formation_energy_ev_per_atom": {"mean": -0.155, "standard_error": 0.002, "cells": 6}, "neighbours": {"Ge": {"Ge": {"number": 0.342, "median_distance_angstrom": 2.529}, "Se": {"number": 2.953, "median_distance_angstrom": 2.393}, "Te": {"number": 0.406, "median_distance_angstrom": 2.658}}, "Se": {"Ge": {"number": 2.133, "median_distance_angstrom": 2.393}}, "Te": {"Ge": {"number": 2.262, "median_distance_angstrom": 2.658}, "Se": {"number": 0.119, "median_distance_angstrom": 2.566}}}, "spectrum": {"note": "Near and below the gap it includes the defect states that so fast a quench leaves.", "photon_energy_ev": [0.2, 0.7, 1.2, 1.7, 2.2, 2.7, 3.2, 3.7, 4.2], "epsilon_2": [0.0, 0.0, 0.181, 1.744, 3.479, 4.949, 6.261, 7.171, 8.112]}, "notes_on_the_results": {"remarks": ["HSE06's highest filled and lowest empty levels at Γ, which may be a defect's, lie 1.11, 1.04, 1.19, 1.44 eV apart in the cells. It puts the six levels on each side of the gap 0.46 eV further apart, on average, than r²SCAN does.", "The cells' own indices are 2.846, 2.853, 2.829, 2.798, and those cells' mean density is 4.466 g/cm³."]}, "run_times": ["melt and quench on a learned NEP in LAMMPS, and an anneal on PET-MAD-S 1.6, 6 runs (100 atoms): 1,103 to 1,274 s each on 4 vCPUs (AMD EPYC).", "r²SCAN+rVV10 relaxation in VASP, 6 runs (100 atoms): 389 to 952 s each on 16 vCPUs (AMD EPYC).", "r²SCAN response to a field in VASP, 4 runs (100 atoms): 1,016 to 2,211 s each on 16 vCPUs (AMD EPYC, Intel Xeon).", "r²SCAN+rVV10 force constants in VASP, 4 runs (100 atoms): 335 to 725 s each on 16 vCPUs (AMD EPYC, Intel Xeon).", "r²SCAN+rVV10 elastic constants in VASP, 6 runs (100 atoms): 600 to 1,143 s each on 16 vCPUs (AMD EPYC, Intel Xeon).", "HSE06 levels in VASP, 4 runs (100 atoms): 143 to 205 s each on 16 vCPUs (AMD EPYC, Intel Xeon).", "r²SCAN optical spectrum in VASP, 4 runs (100 atoms): 346 to 414 s each on 16 vCPUs (AMD EPYC, Intel Xeon)."]}